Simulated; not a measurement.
{"formula": "Cs4RbF5", "space_group": "I4/m", "property": "relaxed structure and formation energy", "method": {"name": "r²SCAN", "program": "dft", "known_error": "On oxides and halides in our tests, it missed measured formation enthalpies by 0.07 eV per atom and volumes by 1% on average. Its competing phases and elements may have used any of our builds. Put on one zero, their energies agreed within 0.13 meV per atom in nine of ten, but about one magnetic run in fifty ended in another state."}, "notes": ["A learned potential took the relaxation's first steps, and DFT finished it. No distortion of lower symmetry was looked for, except any that an order of spins or orbitals brings, so the crystal may be unstable against one.", "The hull is built from a list of measured and predicted phases of these elements, in the same method. Most of those were relaxed by a learned potential and then loosely by DFT, which in a few left the potential's cell as it was.", "A label such as F1 counts that element's sites, in the structure's order.", "The formation energy is relative to bcc Cs, bcc Rb and F₂ molecules.", "Our list of phases has no other structure of this formula, so none was compared.", "The gap of a halide in r²SCAN is typically 25 to 35% too narrow, by our tests."], "structure": {"cell": {"a": 9.39, "c": 5.946}, "sites": [["Cs", "8h", 0.2011, 0.4017, 0], ["Rb", "2a", 0, 0, 0], ["F", "2b", 0, 0, 0.5], ["F", "8h", 0.0958, 0.7124, 0]], "relaxed_in": "r²SCAN", "before_relaxation": {"source": "a calculated one from the Alexandria database", "space_group": "I4/m", "cell": {"a": 9.542, "c": 6.018}, "sites": [["Cs", "8h", 0.2017, 0.4008, 0], ["Rb", "2a", 0, 0, 0], ["F", "2b", 0, 0, 0.5], ["F", "8h", 0.0959, 0.7106, 0]]}}, "values": {"formation_energy_eV_per_atom": -2.854, "energy_above_hull_meV_per_atom": 5, "cohesive_energy_eV_per_atom": 3.64, "band_gap_eV": 6.12, "gap_is_direct": false, "least_direct_gap_eV": 6.24, "density_g_per_cm3": 4.51, "volume_Å3_per_atom": 26.22, "magnetic_order": "none", "dimensions_of_bonding": 3, "is_polar": false, "nearest_neighbours_Å": {"Rb–F": 2.85, "Cs–F": 2.95}, "neighbours": {"Cs": "6 F at 2.95 to 3.08 Å [CsF₆ octahedron, angles 85 to 92°]", "Rb": "6 F (4 at 2.85 and 2 at 2.97 Å) [RbF₆ octahedron]", "F1": "4 Cs at 2.95 Å and 2 Rb at 2.97 Å", "F2": "1 Rb at 2.85 Å and 5 Cs at 2.97 to 3.08 Å"}, "lowest_mixture_of_other_formulas": [{"formula": "CsF", "space_group": "Fm-3m", "share_of_atoms": 0.8, "formation_energy_eV_per_atom": -2.856, "structure_is_from": "the Materials Project"}, {"formula": "RbF", "space_group": "Fm-3m", "share_of_atoms": 0.2, "formation_energy_eV_per_atom": -2.87, "structure_is_from": "the Materials Project"}], "energy_above_that_mixture_meV_per_atom": 5}, "notes_on_the_results": {"notes": ["The relaxed crystal is itself among the listed phases, one from Alexandria.", "No moments survive from a start with parallel spins.", "The band gap is indirect, from the zone-boundary point k = (1, 0, 0) to Γ. The least direct gap lies at Γ. Here k is in the reciprocal axes of the conventional cell."]}, "run_times": {"relaxation_and_ground_state": ["The learned potential PET-MAD, first guess at the structure, which DFT may not use (10 atoms): 17 s on 4 vCPUs (AMD EPYC).", "r²SCAN single point, 2 runs (10 atoms): 12 s (32 k-points, spin-polarised) and 13 s (160 k-points) on 4 vCPUs (Intel Xeon).", "r²SCAN relaxation (10 atoms, 32 k-points, 4 steps): 7 s on 4 vCPUs (AMD EPYC).", "r²SCAN single point with band energies, 2 runs (10 atoms, 32 k-points): 9 s (bands at 6 k-points) and 16 s (bands at 42 k-points) on 4 vCPUs (Intel Xeon).", "Together these used 4.9 vCPU-minutes."]}}